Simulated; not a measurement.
{"formula": "Zr4In2CO", "space_group": "P-3m1", "property": "plasma frequency and Fermi velocity", "method": {"name": "r²SCAN", "program": "The DFT code and BoltzTraP2 26.3.1", "known_error": "In our tests on 28 metals, its plasma frequencies missed the measured ones by 13% in the median and were mostly too high, most of all in the magnets Fe and FeSn, at 1.7 and 2.6 times the measured."}, "notes": ["BoltzTraP2 interpolated the bands from 423 irreducible k-points. The sums over the Fermi surface are at 300 K, without spin–orbit coupling. The plasma frequency is Drude's, unscreened. All electrons are taken to have one mean free path λ, which isn't calculated. Correlations that make electrons heavier are left out."], "values": {"plasma_frequency_eV": 2.89, "rms_fermi_velocity_1e5_m_per_s": 3.4, "resistivity_times_mean_free_path_1e-16_ohm_m2": 22.7, "lowest_plasma_frequency_eV": 2.02, "highest_plasma_frequency_eV": 3.24, "resistivity_times_mean_free_path_along_best_axis_1e-16_ohm_m2": 18.1, "resistivity_times_mean_free_path_along_worst_axis_1e-16_ohm_m2": 46.1}, "structure": {"cell": {"a": 3.325, "c": 14.933}, "sites": [["Zr", "2d", "1/3", "2/3", 0.0838], ["Zr", "2d", "1/3", "2/3", 0.4144], ["In", "2d", "1/3", "2/3", 0.7482], ["C", "1a", 0, 0, 0], ["O", "1b", 0, 0, 0.5]], "relaxed_in": "r²SCAN", "starting_structure": "a calculated one from the Open Quantum Materials Database"}, "ground_state": {"method": "r²SCAN", "program": "dft", "energy_above_hull_meV_per_atom": 100, "magnetic_order": "none"}, "notes_on_the_results": {"notes": ["The plasma frequency is 3.24 eV in the ab plane and 2.02 along c, with a root mean square of 2.89. On their own k-mesh, these sums have 0.49 states per eV and atom at the Fermi level.", "The resistivity times λ is 18.1 × 10⁻¹⁶ Ω m² in the ab plane and 46.1 along c, with a harmonic mean of 22.7."]}, "run_times": {"this_property": ["r²SCAN single point with band energies (8 atoms, 432 k-points, bands at 88 k-points): 14 s on 4 vCPUs (Intel Xeon).", "r²SCAN single point with band energies, 4 runs (8 atoms, 432 k-points): from 7 s (bands at 182 k-points) to 19 s (bands at 423 k-points) on 16 vCPUs (AMD EPYC), summing to 50 s.", "BoltzTraP2, band interpolation and Boltzmann transport, 3 runs (8 atoms, 7 bands): from 5 s (182 irreducible k-points) to 6 s (423 irreducible k-points) on 4 vCPUs (AMD EPYC), summing to 17 s.", "Together these used 15 vCPU-minutes."]}}